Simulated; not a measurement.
{"material": "amorphous Ta₀.₇Hf₀.₃O₂.₃₅ on monolayer MoS₂", "family": "amorphous insulators on monolayer channels", "design": {"channel": "MoS2", "host": "Ta", "guest": "Hf", "share": 0.3, "nitrogen": 0}, "what": "one periodic stack of amorphous Ta₀.₇Hf₀.₃O₂.₃₅ and monolayer MoS₂, with two interfaces", "formula": "Hf10Mo12Ta24H8O84S24", "method": "A stack is periodic, with one perfect trigonal prismatic sheet of 12 formula units between the two faces of a film of the insulator. The film was melted and quenched alone by the learned potential PET-MAD, with every mass set to 25 u, and four hydrogens on each face, which extra anions balance (two H₂O in an oxide). Restraints kept it within 21 Å, the anions apart, and each hydrogen on an anion near its face. That potential, with D3's dispersion, laid the sheet on the film and set the stack's height. Then r²SCAN+rVV10 relaxed its atoms for up to about eight steps at Γ, and r²SCAN at one other k-point lined up the sheet and the film's middle by the potentials at their atoms. The insulator's edges are medians over 6 cells of the glass alone, which PET-MAD quenched and r²SCAN relaxed. They are from PBE0 with 1/ε∞ of exact exchange, in one snapshot of PET-MAD's zero-point and 300 K vibrations. The sheet is cut from the 2H crystal, as r²SCAN+rVV10 relaxes that. Its edges are the free sheet's in HSE06, each moved as spin–orbit coupling moves r²SCAN's. The code is our DFT code, but for the crystal, the spin–orbit shifts and the glass's ε∞, which are VASP's.", "check_against_measurements": {"summary": "This method failed its check, against 20 barriers for holes by photoemission on MoS₂ and WS₂ of one or more layers. A change of insulator was 1.31 eV off (root mean square), where 0.5 was allowed and predicting no change gives 1.28. The values were 1.0 eV off, and the worst, one each of TiO₂ and ZnO, 2.5 eV. Three changes of channel on silica were 0.95 eV off, against 0.57. Six conduction edges by internal photoemission were from 0.4 eV too low to 1.4 eV too high. These figures are from before hydrogen was tethered to the anions in the melt. The channel's gap, which the barrier for electrons subtracts, is unchecked, as are the density, the permittivity and the bonds.", "properties": {}}, "caveats": ["The barriers rest on the dipoles of the film's faces, which the potential and the assumed amount of hydrogen set, and the standard errors leave that out. The potential feels no long-range field, and nothing keeps a film unpolarised. So a stack's barriers are for the film's middle, between faces whose own can differ by 2 eV. An insulator that is grown on a sheet may meet it quite differently, and its screening of the sheet's gap isn't included.", "A stack has a gap if r²SCAN gives it over 0.3 eV at its one k-point. The others are averaged in, and the mean is unsound if they are the majority.", "By our own rule, a cell is partly crystallised if its cations' strongest Bragg peak is over half a perfect crystal's. Glassy ones have 0.15 to 0.4 of it, and some lie between.", "The hybrid's gaps of these glasses can miss those of real films by about 2 eV either way. Silica's is 9.9 eV against a measured 8.9 (Afanas'ev and Stesmans, 2000).", "The quick quench leaves defects in some films, such as molecules of water, or silicon with under four anions."], "this_stack": {"electron_barrier_ev": 1.539, "hole_barrier_ev": 2.119, "r2scan_gap_at_one_k_point_ev": 2.14}, "mean_of_all_stacks": {"electron_barrier_ev": 1.596, "hole_barrier_ev": 2.063, "percent_with_a_gap": 100.0}, "partly_crystallised": false, "strongest_bragg_peak_of_the_cations": 0.206, "closest_pair_across_without_hydrogen": {"atoms": "S–O", "angstrom": 3.07}, "hydrogens_on_no_anion": 0, "quench_ps": 13.8, "structure_from_learned_potential": {"lattice_angstrom": [[11.0, 0.0, 0.0], [-5.5, 9.526, 0.0], [0.0, 0.0, 26.891]], "sites_fractional": [["Mo", 0.1643, 0.6602, 0.0552], ["S", 0.8311, 0.3271, 0.9976], ["S", 0.8306, 0.327, 0.1133], ["Mo", 0.3309, 0.9936, 0.0554], ["S", 0.9967, 0.6607, 0.9978], ["S", 0.9973, 0.66, 0.1134], ["Mo", 0.1636, 0.1602, 0.0555], ["S", 0.8318, 0.8293, 0.9989], ["S", 0.8303, 0.8277, 0.1134], ["Mo", 0.3299, 0.4929, 0.0554], ["S", 0.9974, 0.1609, 0.9977], ["S", 0.9975, 0.1612, 0.1134], ["Mo", 0.4974, 0.8284, 0.0551], ["S", 0.1639, 0.493, 0.9976], ["S", 0.1636, 0.4939, 0.1132], ["Mo", 0.4961, 0.3256, 0.0557], ["S", 0.1639, 0.9936, 0.9979], ["S", 0.1648, 0.9945, 0.1134], ["Mo", 0.6639, 0.6599, 0.0554], ["S", 0.33, 0.3261, 0.9977], ["S", 0.33, 0.3267, 0.1133], ["Mo", 0.8307, 0.9954, 0.0558], ["S", 0.4973, 0.6604, 0.9976], ["S", 0.4977, 0.6618, 0.1123], ["Mo", 0.6639, 0.1604, 0.0554], ["S", 0.3305, 0.8272, 0.9973], ["S", 0.3307, 0.8273, 0.113], ["Mo", 0.8301, 0.4929, 0.0555], ["S", 0.4971, 0.1601, 0.9977], ["S", 0.4972, 0.1601, 0.1133], ["Mo", 0.9979, 0.8275, 0.056], ["S", 0.6623, 0.4914, 0.9981], ["S", 0.6633, 0.4933, 0.1132], ["Mo", 0.9973, 0.3269, 0.0555], ["S", 0.6646, 0.9948, 0.9976], ["S", 0.6635, 0.9945, 0.1132], ["O", 0.2789, 0.6082, 0.7053], ["O", 0.3702, 0.4397, 0.6465], ["O", 0.8854, 0.4717, 0.4215], ["Ta", 0.3777, 0.9878, 0.402], ["O", 0.4149, 0.8654, 0.7358], ["Ta", 0.7429, 0.5419, 0.8533], ["O", 0.7634, 0.669, 0.9022], ["Hf", 0.5134, 0.786, 0.3263], ["Ta", 0.1722, 0.7492, 0.3209], ["O", 0.9071, 0.3364, 0.6472], ["O", 0.5434, 0.3978, 0.5881], ["Ta", 0.6088, 0.7878, 0.5638], ["O", 0.688, 0.4643, 0.3423], ["O", 0.8225, 0.4608, 0.7491], ["O", 0.6112, 0.9769, 0.2965], ["Ta", 0.5491, 0.9529, 0.6869], ["Ta", 0.5704, 0.4582, 0.6559], ["Hf", 0.1887, 0.5639, 0.5325], ["Ta", 0.0405, 0.1837, 0.3438], ["Hf", 0.9656, 0.2707, 0.5867], ["O", 0.1577, 0.265, 0.4109], ["O", 0.3712, 0.1629, 0.4121], ["Ta", 0.507, 0.5239, 0.7859], ["Ta", 0.5984, 0.5639, 0.3574], ["O", 0.3623, 0.3438, 0.4893], ["Ta", 0.9423, 0.8584, 0.401], ["O", 0.4115, 0.641, 0.5604], ["O", 0.967, 0.1116, 0.5374], ["Hf", 0.3229, 0.5993, 0.6353], ["O", 0.5767, 0.6533, 0.3007], ["O", 0.2575, 0.9293, 0.6315], ["O", 0.1921, 0.664, 0.5987], ["O", 0.7785, 0.9283, 0.6087], ["O", 0.0336, 0.7672, 0.3689], ["O", 0.1644, 0.3228, 0.7112], ["O", 0.1632, 0.427, 0.5936], ["O", 0.4916, 0.6585, 0.3928], ["O", 0.7189, 0.6349, 0.7932], ["O", 0.4885, 0.8039, 0.6369], ["O", 0.498, 0.9637, 0.4578], ["Hf", 0.6931, 0.3622, 0.4061], ["O", 0.5262, 0.0704, 0.6381], ["Ta", 0.8948, 0.6834, 0.5279], ["O", 0.0531, 0.6274, 0.5072], ["O", 0.4027, 0.408, 0.3554], ["O", 0.6212, 0.261, 0.4736], ["O", 0.1834, 0.3125, 0.3032], ["Ta", 0.3866, 0.106, 0.6127], ["O", 0.6211, 0.6636, 0.6229], ["O", 0.9565, 0.8663, 0.6403], ["O", 0.7205, 0.5345, 0.5098], ["O", 0.0118, 0.3319, 0.8438], ["O", 0.674, 0.924, 0.383], ["O", 0.0497, 0.3662, 0.5079], ["O", 0.1383, 0.608, 0.3688], ["Hf", 0.905, 0.6714, 0.748], ["O", 0.399, 0.2373, 0.6625], ["Ta", 0.6357, 0.114, 0.5154], ["O", 0.0639, 0.871, 0.5551], ["O", 0.2249, 0.8736, 0.4373], ["O", 0.6224, 0.1677, 0.3741], ["O", 0.6738, 0.3691, 0.667], ["O", 0.8006, 0.4157, 0.8739], ["O", 0.7381, 0.6264, 0.6908], ["O", 0.3663, 0.5676, 0.2236], ["O", 0.409, 0.8317, 0.3796], ["Ta", 0.0485, 0.0011, 0.7615], ["O", 0.9011, 0.6107, 0.5898], ["Ta", 0.8002, 0.3196, 0.7036], ["Ta", 0.0987, 0.3418, 0.7788], ["O", 0.8138, 0.8044, 0.5436], ["Ta", 0.213, 0.2422, 0.66], ["O", 0.5851, 0.9436, 0.5512], ["Ta", 0.0009, 0.5003, 0.8485], ["O", 0.4996, 0.4356, 0.7286], ["O", 0.2057, 0.122, 0.596], ["O", 0.0344, 0.6896, 0.6948], ["Ta", 0.478, 0.7762, 0.443], ["O", 0.9313, 0.2908, 0.7467], ["O", 0.8778, 0.9431, 0.8203], ["Hf", 0.0629, 0.6532, 0.4295], ["O", 0.9323, 0.6323, 0.8233], ["Ta", 0.3373, 0.683, 0.7714], ["O", 0.8864, 0.1396, 0.3023], ["O", 0.664, 0.1346, 0.7191], ["O", 0.1119, 0.6, 0.8968], ["O", 0.5404, 0.437, 0.8434], ["O", 0.0653, 0.6993, 0.2688], ["O", 0.9619, 0.0017, 0.4444], ["Ta", 0.7287, 0.0866, 0.3489], ["Hf", 0.9715, 0.1847, 0.4649], ["O", 0.9456, 0.7475, 0.4563], ["O", 0.0914, 0.8722, 0.7816], ["Hf", 0.5394, 0.3581, 0.5174], ["O", 0.4692, 0.146, 0.546], ["Ta", 0.9888, 0.9828, 0.5805], ["O", 0.1581, 0.0841, 0.7053], ["O", 0.3437, 0.7633, 0.834], ["O", 0.7605, 0.7359, 0.3826], ["O", 0.7709, 0.1193, 0.4718], ["O", 0.3109, 0.4774, 0.7939], ["O", 0.7732, 0.2296, 0.5592], ["O", 0.6931, 0.9075, 0.7015], ["O", 0.5237, 0.7041, 0.7749], ["O", 0.2981, 0.657, 0.4677], ["Ta", 0.3516, 0.3176, 0.4197], ["O", 0.2965, 0.9532, 0.338], ["Ta", 0.7701, 0.8109, 0.6668], ["O", 0.0195, 0.1511, 0.6309], ["O", 0.598, 0.7684, 0.4907], ["O", 0.5664, 0.4475, 0.4261], ["O", 0.1273, 0.5504, 0.7885], ["O", 0.0305, 0.0109, 0.3491], ["O", 0.9117, 0.2046, 0.3903], ["O", 0.3301, 0.7223, 0.2887], ["O", 0.8838, 0.8568, 0.7306], ["Hf", 0.0771, 0.7472, 0.6266], ["O", 0.1024, 0.1741, 0.7965], ["H", 0.3184, 0.6649, 0.2586], ["H", 0.4436, 0.5709, 0.242], ["H", 0.404, 0.602, 0.1908], ["H", 0.2811, 0.3662, 0.3157], ["H", 0.7862, 0.8644, 0.812], ["H", 0.8673, 0.0194, 0.8329], ["H", 0.8358, 0.7294, 0.9252], ["H", 0.2767, 0.7367, 0.8612]]}, "structure_after_r2scan": {"lattice_angstrom": [[11.0, 0.0, 0.0], [-5.5, 9.526, 0.0], [0.0, 0.0, 26.891]], "sites_fractional": [["Mo", 0.19, 0.6623, 0.0576], ["S", 0.8574, 0.3299, 0.9998], ["S", 0.8571, 0.329, 0.1161], ["Mo", 0.3571, 0.9958, 0.058], ["S", 0.0229, 0.6629, 0.0001], ["S", 0.0244, 0.6621, 0.1164], ["Mo", 0.1901, 0.1624, 0.0582], ["S", 0.8589, 0.83, 0.0009], ["S", 0.857, 0.8295, 0.1162], ["Mo", 0.3564, 0.4955, 0.0577], ["S", 0.0238, 0.1628, 0.9999], ["S", 0.0234, 0.1628, 0.1162], ["Mo", 0.5237, 0.8297, 0.0575], ["S", 0.1901, 0.4957, 0.9996], ["S", 0.1899, 0.496, 0.1158], ["Mo", 0.5231, 0.3287, 0.0582], ["S", 0.1904, 0.9957, 0.0002], ["S", 0.1912, 0.9963, 0.1164], ["Mo", 0.6906, 0.662, 0.058], ["S", 0.3564, 0.3285, 0.9999], ["S", 0.3566, 0.3296, 0.1161], ["Mo", 0.8569, 0.9967, 0.0581], ["S", 0.5241, 0.6624, 0.9996], ["S", 0.5239, 0.6631, 0.1152], ["Mo", 0.6905, 0.1629, 0.0579], ["S", 0.3566, 0.8292, 0.9996], ["S", 0.3569, 0.8286, 0.1158], ["Mo", 0.8572, 0.4959, 0.0582], ["S", 0.5235, 0.1626, 0.9999], ["S", 0.5238, 0.1624, 0.1161], ["Mo", 0.0247, 0.8292, 0.0587], ["S", 0.6899, 0.4944, 0.0004], ["S", 0.6901, 0.4955, 0.1162], ["Mo", 0.0237, 0.3294, 0.0579], ["S", 0.6907, 0.9966, 0.9996], ["S", 0.6899, 0.996, 0.1159], ["O", 0.2731, 0.6079, 0.7051], ["O", 0.3606, 0.4369, 0.6455], ["O", 0.8756, 0.4704, 0.4212], ["Ta", 0.3699, 0.9861, 0.4011], ["O", 0.4108, 0.8664, 0.7345], ["Ta", 0.7381, 0.5461, 0.8543], ["O", 0.7552, 0.6747, 0.9015], ["Hf", 0.5041, 0.783, 0.3258], ["Ta", 0.1647, 0.7456, 0.3212], ["O", 0.898, 0.3348, 0.6463], ["O", 0.5219, 0.3751, 0.5891], ["Ta", 0.6002, 0.7857, 0.5631], ["O", 0.6806, 0.4625, 0.3409], ["O", 0.8199, 0.4624, 0.7478], ["O", 0.602, 0.9718, 0.2954], ["Ta", 0.5445, 0.9528, 0.6855], ["Ta", 0.5605, 0.4546, 0.6564], ["Hf", 0.1808, 0.5634, 0.5324], ["Ta", 0.0336, 0.1802, 0.3429], ["Hf", 0.9576, 0.2691, 0.5861], ["O", 0.1495, 0.2613, 0.4097], ["O", 0.3644, 0.1618, 0.4109], ["Ta", 0.5026, 0.5256, 0.7861], ["Ta", 0.592, 0.5626, 0.3567], ["O", 0.357, 0.3445, 0.4884], ["Ta", 0.9352, 0.8563, 0.4009], ["O", 0.4022, 0.6382, 0.5597], ["O", 0.9578, 0.1103, 0.5365], ["Hf", 0.3157, 0.5979, 0.6349], ["O", 0.5668, 0.65, 0.3003], ["O", 0.2539, 0.9356, 0.6302], ["O", 0.1864, 0.6651, 0.5989], ["O", 0.7683, 0.9251, 0.608], ["O", 0.0264, 0.7643, 0.3688], ["O", 0.1581, 0.3225, 0.7109], ["O", 0.1529, 0.427, 0.5934], ["O", 0.4852, 0.6572, 0.3923], ["O", 0.7139, 0.6343, 0.7924], ["O", 0.4827, 0.8024, 0.6355], ["O", 0.4901, 0.9615, 0.4562], ["Hf", 0.6843, 0.3598, 0.4045], ["O", 0.5208, 0.0708, 0.6369], ["Ta", 0.8885, 0.6818, 0.5283], ["O", 0.0439, 0.6253, 0.5072], ["O", 0.3959, 0.406, 0.3549], ["O", 0.6148, 0.261, 0.4725], ["O", 0.1766, 0.3096, 0.3026], ["Ta", 0.385, 0.1133, 0.6119], ["O", 0.6134, 0.6577, 0.6213], ["O", 0.949, 0.8653, 0.6388], ["O", 0.7106, 0.5324, 0.5127], ["O", 0.0034, 0.3314, 0.8425], ["O", 0.6655, 0.9221, 0.3821], ["O", 0.0435, 0.3656, 0.5067], ["O", 0.1297, 0.6034, 0.369], ["Hf", 0.9006, 0.6735, 0.7481], ["O", 0.3884, 0.2342, 0.6649], ["Ta", 0.6287, 0.113, 0.5141], ["O", 0.0576, 0.8712, 0.5538], ["O", 0.2167, 0.8727, 0.4364], ["O", 0.6158, 0.1659, 0.3727], ["O", 0.6638, 0.3648, 0.667], ["O", 0.7974, 0.4218, 0.8757], ["O", 0.7303, 0.6223, 0.6897], ["O", 0.3726, 0.5727, 0.223], ["O", 0.3981, 0.8272, 0.3789], ["Ta", 0.0348, 0.0032, 0.7618], ["O", 0.8973, 0.6135, 0.5907], ["Ta", 0.7935, 0.3188, 0.7031], ["Ta", 0.0941, 0.3452, 0.7781], ["O", 0.8078, 0.8043, 0.543], ["Ta", 0.2038, 0.2381, 0.6599], ["O", 0.578, 0.9417, 0.5494], ["Ta", 0.9951, 0.5003, 0.8488], ["O", 0.4933, 0.4384, 0.7279], ["O", 0.2001, 0.1238, 0.5952], ["O", 0.0327, 0.6981, 0.6952], ["Ta", 0.4701, 0.7741, 0.4424], ["O", 0.9261, 0.2911, 0.7455], ["O", 0.8489, 0.9593, 0.8078], ["Hf", 0.0548, 0.6506, 0.4292], ["O", 0.9272, 0.6317, 0.8229], ["Ta", 0.3328, 0.6849, 0.7709], ["O", 0.8795, 0.1345, 0.3014], ["O", 0.6582, 0.133, 0.7185], ["O", 0.1113, 0.5985, 0.896], ["O", 0.5359, 0.4398, 0.8432], ["O", 0.0579, 0.6942, 0.2692], ["O", 0.9543, 0.0001, 0.4441], ["Ta", 0.7214, 0.0838, 0.3471], ["Hf", 0.964, 0.1839, 0.464], ["O", 0.9368, 0.7445, 0.4563], ["O", 0.0772, 0.8775, 0.7851], ["Hf", 0.5311, 0.3544, 0.5172], ["O", 0.4631, 0.1409, 0.5442], ["Ta", 0.9813, 0.9822, 0.5794], ["O", 0.1448, 0.0798, 0.7051], ["O", 0.3346, 0.7677, 0.8324], ["O", 0.7539, 0.7343, 0.3819], ["O", 0.7635, 0.1183, 0.4702], ["O", 0.3065, 0.4817, 0.7932], ["O", 0.7659, 0.2289, 0.5579], ["O", 0.6849, 0.903, 0.7008], ["O", 0.5202, 0.7072, 0.7759], ["O", 0.2897, 0.6558, 0.4671], ["Ta", 0.3441, 0.3164, 0.4189], ["O", 0.2897, 0.9501, 0.3369], ["Ta", 0.7626, 0.8065, 0.6658], ["O", 0.0107, 0.1488, 0.6299], ["O", 0.5888, 0.7639, 0.4901], ["O", 0.5608, 0.4473, 0.4252], ["O", 0.1211, 0.551, 0.7877], ["O", 0.0227, 0.0068, 0.3486], ["O", 0.9034, 0.2012, 0.3889], ["O", 0.3195, 0.7165, 0.2884], ["O", 0.8768, 0.8524, 0.7283], ["Hf", 0.0751, 0.7527, 0.6265], ["O", 0.0993, 0.1782, 0.7965], ["H", 0.3084, 0.661, 0.2579], ["H", 0.4461, 0.5733, 0.2432], ["H", 0.416, 0.6049, 0.1908], ["H", 0.2747, 0.3619, 0.3151], ["H", 0.7555, 0.8831, 0.7995], ["H", 0.8437, 0.0308, 0.827], ["H", 0.8101, 0.7292, 0.9301], ["H", 0.2688, 0.7424, 0.86]]}, "definitions": "The barrier for holes is the channel's valence edge less the insulator's, and that for electrons is the insulator's conduction edge less the channel's. By our own rule, the glass's valence edge passes over one filled level for every 20 anions, which in oxides usually puts it 0.2 to 0.7 eV under the highest, and with nitrogen can put it further. Its conduction edge passes over up to as many empty levels that are spread over fewer than ten atoms.", "run_times": ["r²SCAN and HSE06 on the channel in our DFT code, 2 runs (3 to 12 atoms): 8 to 30 s each on 16 vCPUs (AMD EPYC, Intel Xeon).", "melt, quench and vibrations of the glass with PET-MAD, 6 runs (97 atoms): 1,628 to 2,008 s each on 4 vCPUs (AMD EPYC).", "r²SCAN relaxation of the glass in our DFT code, 6 runs (97 atoms): 129 to 604 s each on 16 vCPUs (AMD EPYC, Intel Xeon).", "levels of the glass in our DFT code, once with HSE06 and twice with dielectric-dependent PBE0, 6 runs (97 atoms): 219 to 440 s each on 16 vCPUs (AMD EPYC, Intel Xeon).", "melt and quench of the film with PET-MAD, 16 runs (126 atoms): 765 to 1,824 s each on 4 vCPUs (AMD EPYC, Intel Xeon).", "relaxation of the sheet on the film with PET-MAD and D3, 16 runs (162 atoms): 427 to 564 s each on 4 vCPUs (AMD EPYC).", "r²SCAN+rVV10 relaxation of the stack in our DFT code, 16 runs (162 atoms): 81 to 314 s each on 16 vCPUs (AMD EPYC, Intel Xeon)."]}